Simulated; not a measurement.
{"series": "Core levels after adsorption of Hf(OtBu)4 on Ru(0001)", "what_changes": "how the surface is ended", "about": "These values are gathered from the members' own records, and the series may have further members that aren't given here. A pair of members is compared in the methods that have both. The methods disagree on it if two put it in opposite orders, each by more than any stated margin, and it's otherwise too close to tell if one is within that margin. Signs are counted likewise. A percentage is null where the mean size is within the margin. Agreement between methods doesn't show that they're right.", "quantities": [{"quantity": "Hf 4f7/2 binding energy from the Fermi level, in eV", "methods_and_checks": ["Plane-wave PAW DFT in VASP 6.6.1, as the difference of total energies with and without a core hole, corrected on a surface for the hole's periodic images. Each functional takes the same structure, which r²SCAN+rVV10 in our DFT code relaxed, mostly from a learned potential's proposal. Each element's binding energies are tied to one measured line, so the functionals' agreement on their size shows little, and it's their changes between members that test them. The runs have a frozen core, and on our test molecules r²SCAN's 2p shifts of Al, Si, P and S were on average 6 to 7% larger than all-electron PySCF's, by up to 0.6 eV, and some metals' were off by as large a share or more. A small shift whose initial- and final-state parts nearly cancel can be off by a larger one. A member with unlike atoms of an element gives the sort that its note names. Unless the quantity names an element, that atom can be of another element from one member to the next, as the one that binds comes first. Outside metals each face has its own zero, its vacuum level, so a change of binding energy between faces includes that of their potentials, and spectra wouldn't show it as it stands. Members can differ in their site and coverage, and their own records have the known errors."], "members": [{"member": "bare Ru(0001)", "note": "4f7/2 of Hf in Hf(OtBu)4, bonded to 4 O, and to Ru of the surface; its sort is unchecked against measurements", "r²SCAN": 15.33, "RPBE": 15.23, "PBEsol": 15.12}, {"member": "Ru(0001), with a quarter layer of O in hcp hollows (2×2)", "note": "4f7/2 of Hf in Hf(OtBu)4, bonded to 4 O, and to O of the surface; its own record has a doubt; its sort is unchecked against measurements", "r²SCAN": 15.79, "RPBE": 15.64, "PBEsol": 15.49}], "agreement": {"margin": 0.1, "all methods": {"on_each_member's_sign": {"agree": 2, "disagree": 0}, "on_each_pair's_order": {"agree": 1, "disagree": 0}}, "RPBE against r²SCAN": {"on_each_member's_sign": {"agree": 2, "disagree": 0}, "on_each_pair's_order": {"agree": 1, "disagree": 0}, "mean_difference": -0.125, "mean_absolute_difference_as_percent_of_the_mean_size": 0.8, "mean_absolute_difference_in_changes_between_members_as_percent_of_their_mean_size": 10.9}, "PBEsol against r²SCAN": {"on_each_member's_sign": {"agree": 2, "disagree": 0}, "on_each_pair's_order": {"agree": 1, "disagree": 0}, "mean_difference": -0.255, "mean_absolute_difference_as_percent_of_the_mean_size": 1.6, "mean_absolute_difference_in_changes_between_members_as_percent_of_their_mean_size": 19.6}}}, {"quantity": "shift from free Hf(OtBu)4's Hf bonded to 4 O, in eV", "methods_and_checks": ["Plane-wave PAW DFT in VASP 6.6.1, as the difference of total energies with and without a core hole, corrected on a surface for the hole's periodic images. Each functional takes the same structure, which r²SCAN+rVV10 in our DFT code relaxed, mostly from a learned potential's proposal. Each element's binding energies are tied to one measured line, so the functionals' agreement on their size shows little, and it's their changes between members that test them. The runs have a frozen core, and on our test molecules r²SCAN's 2p shifts of Al, Si, P and S were on average 6 to 7% larger than all-electron PySCF's, by up to 0.6 eV, and some metals' were off by as large a share or more. A small shift whose initial- and final-state parts nearly cancel can be off by a larger one. A member with unlike atoms of an element gives the sort that its note names. Unless the quantity names an element, that atom can be of another element from one member to the next, as the one that binds comes first. Outside metals each face has its own zero, its vacuum level, so a change of binding energy between faces includes that of their potentials, and spectra wouldn't show it as it stands. Members can differ in their site and coverage, and their own records have the known errors."], "members": [{"member": "bare Ru(0001)", "note": "4f7/2 of Hf in Hf(OtBu)4, bonded to 4 O, and to Ru of the surface; counted from free Hf(OtBu)4's Hf bonded to 4 O; its sort is unchecked against measurements", "r²SCAN": -0.69, "RPBE": -0.69, "PBEsol": -0.48}, {"member": "Ru(0001), with a quarter layer of O in hcp hollows (2×2)", "note": "4f7/2 of Hf in Hf(OtBu)4, bonded to 4 O, and to O of the surface; counted from free Hf(OtBu)4's Hf bonded to 4 O; its own record has a doubt; its sort is unchecked against measurements", "r²SCAN": -0.08, "RPBE": -0.12, "PBEsol": 0.02}], "agreement": {"margin": 0.1, "all methods": {"on_each_member's_sign": {"agree": 1, "disagree": 0, "too_close_to_tell": 1}, "on_each_pair's_order": {"agree": 1, "disagree": 0}}, "RPBE against r²SCAN": {"on_each_member's_sign": {"agree": 1, "disagree": 0, "too_close_to_tell": 1}, "on_each_pair's_order": {"agree": 1, "disagree": 0}, "mean_difference": -0.02, "mean_absolute_difference_as_percent_of_the_mean_size": 5.2, "mean_absolute_difference_in_changes_between_members_as_percent_of_their_mean_size": 6.6}, "PBEsol against r²SCAN": {"on_each_member's_sign": {"agree": 1, "disagree": 0, "too_close_to_tell": 1}, "on_each_pair's_order": {"agree": 1, "disagree": 0}, "mean_difference": 0.155, "mean_absolute_difference_as_percent_of_the_mean_size": 40.3, "mean_absolute_difference_in_changes_between_members_as_percent_of_their_mean_size": 18.0}}}, {"quantity": "O 1s binding energy from the Fermi level, in eV", "methods_and_checks": ["Plane-wave PAW DFT in VASP 6.6.1, as the difference of total energies with and without a core hole, corrected on a surface for the hole's periodic images. Each functional takes the same structure, which r²SCAN+rVV10 in our DFT code relaxed, mostly from a learned potential's proposal. Each element's binding energies are tied to one measured line, so the functionals' agreement on their size shows little, and it's their changes between members that test them. The runs have a frozen core, and on our test molecules r²SCAN's 2p shifts of Al, Si, P and S were on average 6 to 7% larger than all-electron PySCF's, by up to 0.6 eV, and some metals' were off by as large a share or more. A small shift whose initial- and final-state parts nearly cancel can be off by a larger one. A member with unlike atoms of an element gives the sort that its note names. Unless the quantity names an element, that atom can be of another element from one member to the next, as the one that binds comes first. Outside metals each face has its own zero, its vacuum level, so a change of binding energy between faces includes that of their potentials, and spectra wouldn't show it as it stands. Members can differ in their site and coverage, and their own records have the known errors."], "members": [{"member": "bare Ru(0001)", "note": "1s of O in Hf(OtBu)4, bonded to C and Hf, and to Ru of the surface; its sort is unchecked against measurements", "r²SCAN": 530.89, "RPBE": 530.86, "PBEsol": 531.02}, {"member": "Ru(0001), with a quarter layer of O in hcp hollows (2×2)", "note": "1s of O in Hf(OtBu)4, bonded to C and Hf, and to Ru of the surface; its own record has a doubt; its sort is unchecked against measurements", "r²SCAN": 530.28, "RPBE": 530.29, "PBEsol": 530.45}], "agreement": {"margin": 0.1, "all methods": {"on_each_member's_sign": {"agree": 2, "disagree": 0}, "on_each_pair's_order": {"agree": 1, "disagree": 0}}, "RPBE against r²SCAN": {"on_each_member's_sign": {"agree": 2, "disagree": 0}, "on_each_pair's_order": {"agree": 1, "disagree": 0}, "mean_difference": -0.01, "mean_absolute_difference_as_percent_of_the_mean_size": 0.0, "mean_absolute_difference_in_changes_between_members_as_percent_of_their_mean_size": 6.6}, "PBEsol against r²SCAN": {"on_each_member's_sign": {"agree": 2, "disagree": 0}, "on_each_pair's_order": {"agree": 1, "disagree": 0}, "mean_difference": 0.15, "mean_absolute_difference_as_percent_of_the_mean_size": 0.0, "mean_absolute_difference_in_changes_between_members_as_percent_of_their_mean_size": 6.6}}}, {"quantity": "shift from free Hf(OtBu)4's O bonded to C and Hf, in eV", "methods_and_checks": ["Plane-wave PAW DFT in VASP 6.6.1, as the difference of total energies with and without a core hole, corrected on a surface for the hole's periodic images. Each functional takes the same structure, which r²SCAN+rVV10 in our DFT code relaxed, mostly from a learned potential's proposal. Each element's binding energies are tied to one measured line, so the functionals' agreement on their size shows little, and it's their changes between members that test them. The runs have a frozen core, and on our test molecules r²SCAN's 2p shifts of Al, Si, P and S were on average 6 to 7% larger than all-electron PySCF's, by up to 0.6 eV, and some metals' were off by as large a share or more. A small shift whose initial- and final-state parts nearly cancel can be off by a larger one. A member with unlike atoms of an element gives the sort that its note names. Unless the quantity names an element, that atom can be of another element from one member to the next, as the one that binds comes first. Outside metals each face has its own zero, its vacuum level, so a change of binding energy between faces includes that of their potentials, and spectra wouldn't show it as it stands. Members can differ in their site and coverage, and their own records have the known errors."], "members": [{"member": "bare Ru(0001)", "note": "1s of O in Hf(OtBu)4, bonded to C and Hf, and to Ru of the surface; counted from free Hf(OtBu)4's O bonded to C and Hf; its sort is unchecked against measurements", "r²SCAN": -0.3, "RPBE": -0.36, "PBEsol": -0.16}, {"member": "Ru(0001), with a quarter layer of O in hcp hollows (2×2)", "note": "1s of O in Hf(OtBu)4, bonded to C and Hf, and to Ru of the surface; counted from free Hf(OtBu)4's O bonded to C and Hf; its own record has a doubt; its sort is unchecked against measurements", "r²SCAN": -0.72, "RPBE": -0.76, "PBEsol": -0.58}], "agreement": {"margin": 0.1, "all methods": {"on_each_member's_sign": {"agree": 2, "disagree": 0}, "on_each_pair's_order": {"agree": 1, "disagree": 0}}, "RPBE against r²SCAN": {"on_each_member's_sign": {"agree": 2, "disagree": 0}, "on_each_pair's_order": {"agree": 1, "disagree": 0}, "mean_difference": -0.05, "mean_absolute_difference_as_percent_of_the_mean_size": 9.8, "mean_absolute_difference_in_changes_between_members_as_percent_of_their_mean_size": 4.8}, "PBEsol against r²SCAN": {"on_each_member's_sign": {"agree": 2, "disagree": 0}, "on_each_pair's_order": {"agree": 1, "disagree": 0}, "mean_difference": 0.14, "mean_absolute_difference_as_percent_of_the_mean_size": 27.5, "mean_absolute_difference_in_changes_between_members_as_percent_of_their_mean_size": 0.0}}}, {"quantity": "C 1s binding energy from the Fermi level, in eV", "methods_and_checks": ["Plane-wave PAW DFT in VASP 6.6.1, as the difference of total energies with and without a core hole, corrected on a surface for the hole's periodic images. Each functional takes the same structure, which r²SCAN+rVV10 in our DFT code relaxed, mostly from a learned potential's proposal. Each element's binding energies are tied to one measured line, so the functionals' agreement on their size shows little, and it's their changes between members that test them. The runs have a frozen core, and on our test molecules r²SCAN's 2p shifts of Al, Si, P and S were on average 6 to 7% larger than all-electron PySCF's, by up to 0.6 eV, and some metals' were off by as large a share or more. A small shift whose initial- and final-state parts nearly cancel can be off by a larger one. A member with unlike atoms of an element gives the sort that its note names. Unless the quantity names an element, that atom can be of another element from one member to the next, as the one that binds comes first. Outside metals each face has its own zero, its vacuum level, so a change of binding energy between faces includes that of their potentials, and spectra wouldn't show it as it stands. Members can differ in their site and coverage, and their own records have the known errors."], "members": [{"member": "bare Ru(0001)", "note": "1s of C in Hf(OtBu)4, bonded to O and 3 C; its sort is unchecked against measurements", "r²SCAN": 286.51, "RPBE": 286.45, "PBEsol": 286.5}, {"member": "Ru(0001), with a quarter layer of O in hcp hollows (2×2)", "note": "1s of C in Hf(OtBu)4, bonded to O and 3 C; its own record has a doubt; its sort is unchecked against measurements", "r²SCAN": 286.19, "RPBE": 286.2, "PBEsol": 286.23}], "agreement": {"margin": 0.1, "all methods": {"on_each_member's_sign": {"agree": 2, "disagree": 0}, "on_each_pair's_order": {"agree": 1, "disagree": 0}}, "RPBE against r²SCAN": {"on_each_member's_sign": {"agree": 2, "disagree": 0}, "on_each_pair's_order": {"agree": 1, "disagree": 0}, "mean_difference": -0.025, "mean_absolute_difference_as_percent_of_the_mean_size": 0.0, "mean_absolute_difference_in_changes_between_members_as_percent_of_their_mean_size": 21.9}, "PBEsol against r²SCAN": {"on_each_member's_sign": {"agree": 2, "disagree": 0}, "on_each_pair's_order": {"agree": 1, "disagree": 0}, "mean_difference": 0.015, "mean_absolute_difference_as_percent_of_the_mean_size": 0.0, "mean_absolute_difference_in_changes_between_members_as_percent_of_their_mean_size": 15.6}}}, {"quantity": "shift from free Hf(OtBu)4's C bonded to O and 3 C, in eV", "methods_and_checks": ["Plane-wave PAW DFT in VASP 6.6.1, as the difference of total energies with and without a core hole, corrected on a surface for the hole's periodic images. Each functional takes the same structure, which r²SCAN+rVV10 in our DFT code relaxed, mostly from a learned potential's proposal. Each element's binding energies are tied to one measured line, so the functionals' agreement on their size shows little, and it's their changes between members that test them. The runs have a frozen core, and on our test molecules r²SCAN's 2p shifts of Al, Si, P and S were on average 6 to 7% larger than all-electron PySCF's, by up to 0.6 eV, and some metals' were off by as large a share or more. A small shift whose initial- and final-state parts nearly cancel can be off by a larger one. A member with unlike atoms of an element gives the sort that its note names. Unless the quantity names an element, that atom can be of another element from one member to the next, as the one that binds comes first. Outside metals each face has its own zero, its vacuum level, so a change of binding energy between faces includes that of their potentials, and spectra wouldn't show it as it stands. Members can differ in their site and coverage, and their own records have the known errors."], "members": [{"member": "bare Ru(0001)", "note": "1s of C in Hf(OtBu)4, bonded to O and 3 C; counted from free Hf(OtBu)4's C bonded to O and 3 C; its sort is unchecked against measurements", "r²SCAN": -0.21, "RPBE": -0.33, "PBEsol": -0.17}, {"member": "Ru(0001), with a quarter layer of O in hcp hollows (2×2)", "note": "1s of C in Hf(OtBu)4, bonded to O and 3 C; counted from free Hf(OtBu)4's C bonded to O and 3 C; its own record has a doubt; its sort is unchecked against measurements", "r²SCAN": -0.36, "RPBE": -0.43, "PBEsol": -0.31}], "agreement": {"margin": 0.1, "all methods": {"on_each_member's_sign": {"agree": 2, "disagree": 0}, "on_each_pair's_order": {"agree": 0, "disagree": 0, "too_close_to_tell": 1}}, "RPBE against r²SCAN": {"on_each_member's_sign": {"agree": 2, "disagree": 0}, "on_each_pair's_order": {"agree": 0, "disagree": 0, "too_close_to_tell": 1}, "mean_difference": -0.095, "mean_absolute_difference_as_percent_of_the_mean_size": 33.3, "mean_absolute_difference_in_changes_between_members_as_percent_of_their_mean_size": 33.3}, "PBEsol against r²SCAN": {"on_each_member's_sign": {"agree": 2, "disagree": 0}, "on_each_pair's_order": {"agree": 1, "disagree": 0}, "mean_difference": 0.045, "mean_absolute_difference_as_percent_of_the_mean_size": 15.8, "mean_absolute_difference_in_changes_between_members_as_percent_of_their_mean_size": 6.7}}}, {"quantity": "shift from free Hf(OtBu)4's C bonded to 3 H and C, in eV", "methods_and_checks": ["Plane-wave PAW DFT in VASP 6.6.1, as the difference of total energies with and without a core hole, corrected on a surface for the hole's periodic images. Each functional takes the same structure, which r²SCAN+rVV10 in our DFT code relaxed, mostly from a learned potential's proposal. Each element's binding energies are tied to one measured line, so the functionals' agreement on their size shows little, and it's their changes between members that test them. The runs have a frozen core, and on our test molecules r²SCAN's 2p shifts of Al, Si, P and S were on average 6 to 7% larger than all-electron PySCF's, by up to 0.6 eV, and some metals' were off by as large a share or more. A small shift whose initial- and final-state parts nearly cancel can be off by a larger one. A member with unlike atoms of an element gives the sort that its note names. Unless the quantity names an element, that atom can be of another element from one member to the next, as the one that binds comes first. Outside metals each face has its own zero, its vacuum level, so a change of binding energy between faces includes that of their potentials, and spectra wouldn't show it as it stands. Members can differ in their site and coverage, and their own records have the known errors."], "members": [{"member": "bare Ru(0001)", "note": "1s of C in Hf(OtBu)4, bonded to 3 H and C; counted from free Hf(OtBu)4's C bonded to 3 H and C; its sort is unchecked against measurements", "r²SCAN": -0.57, "RPBE": -0.72, "PBEsol": -0.56}, {"member": "Ru(0001), with a quarter layer of O in hcp hollows (2×2)", "note": "1s of C in Hf(OtBu)4, bonded to 3 H and C; counted from free Hf(OtBu)4's C bonded to 3 H and C; its own record has a doubt; its sort is unchecked against measurements", "r²SCAN": -0.18, "RPBE": -0.23, "PBEsol": -0.13}], "agreement": {"margin": 0.1, "all methods": {"on_each_member's_sign": {"agree": 2, "disagree": 0}, "on_each_pair's_order": {"agree": 1, "disagree": 0}}, "RPBE against r²SCAN": {"on_each_member's_sign": {"agree": 2, "disagree": 0}, "on_each_pair's_order": {"agree": 1, "disagree": 0}, "mean_difference": -0.1, "mean_absolute_difference_as_percent_of_the_mean_size": 26.7, "mean_absolute_difference_in_changes_between_members_as_percent_of_their_mean_size": 25.6}, "PBEsol against r²SCAN": {"on_each_member's_sign": {"agree": 2, "disagree": 0}, "on_each_pair's_order": {"agree": 1, "disagree": 0}, "mean_difference": 0.03, "mean_absolute_difference_as_percent_of_the_mean_size": 8.0, "mean_absolute_difference_in_changes_between_members_as_percent_of_their_mean_size": 10.3}}}, {"quantity": "shift from the substrate's own line, of a surface atom that the species has changed, in eV", "methods_and_checks": ["Plane-wave PAW DFT in VASP 6.6.1, as the difference of total energies with and without a core hole, corrected on a surface for the hole's periodic images. Each functional takes the same structure, which r²SCAN+rVV10 in our DFT code relaxed, mostly from a learned potential's proposal. Each element's binding energies are tied to one measured line, so the functionals' agreement on their size shows little, and it's their changes between members that test them. The runs have a frozen core, and on our test molecules r²SCAN's 2p shifts of Al, Si, P and S were on average 6 to 7% larger than all-electron PySCF's, by up to 0.6 eV, and some metals' were off by as large a share or more. A small shift whose initial- and final-state parts nearly cancel can be off by a larger one. A member with unlike atoms of an element gives the sort that its note names. Unless the quantity names an element, that atom can be of another element from one member to the next, as the one that binds comes first. Outside metals each face has its own zero, its vacuum level, so a change of binding energy between faces includes that of their potentials, and spectra wouldn't show it as it stands. Members can differ in their site and coverage, and their own records have the known errors."], "members": [{"member": "bare Ru(0001)", "note": "3d5/2 of surface Ru bonded to 9 Ru, and to O of the species; its sort is unchecked against measurements", "r²SCAN": -0.17, "RPBE": -0.17, "PBEsol": -0.13}, {"member": "Ru(0001), with a quarter layer of O in hcp hollows (2×2)", "note": "3d5/2 of surface Ru bonded to 9 Ru, and to O of the species; its own record has a doubt; its sort is unchecked against measurements", "r²SCAN": -0.36, "RPBE": -0.34, "PBEsol": -0.3}], "agreement": {"margin": 0.1, "all methods": {"on_each_member's_sign": {"agree": 2, "disagree": 0}, "on_each_pair's_order": {"agree": 1, "disagree": 0}}, "RPBE against r²SCAN": {"on_each_member's_sign": {"agree": 2, "disagree": 0}, "on_each_pair's_order": {"agree": 1, "disagree": 0}, "mean_difference": 0.01, "mean_absolute_difference_as_percent_of_the_mean_size": 3.8, "mean_absolute_difference_in_changes_between_members_as_percent_of_their_mean_size": 10.5}, "PBEsol against r²SCAN": {"on_each_member's_sign": {"agree": 2, "disagree": 0}, "on_each_pair's_order": {"agree": 1, "disagree": 0}, "mean_difference": 0.05, "mean_absolute_difference_as_percent_of_the_mean_size": 18.9, "mean_absolute_difference_in_changes_between_members_as_percent_of_their_mean_size": 10.5}}}]}